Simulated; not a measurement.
{"subject": "A step of wet etching: the Ge–Si bond of GeH₂(SiH₃)–SiH₃, attacked in water by HF₂⁻, with no further water molecules", "context": "The cluster is a free molecule that stands for one site of SiGe, with no lattice to hold it. The etchant is met in buffered and dilute HF. Clusters and etchants are crossed systematically, so this needn't be a workable etch, and one step's rate isn't a film's etch rate.", "cluster_smiles": "[SiH3][GeH2:1][SiH3:2]", "etchant_smiles": "[F-:3].F", "numbered_atoms": "1 is the centre, 2 leaves it, and 3 or an atom like it attacks. Protons on N, O, S and halogens are free to move, so the names are of the starting forms.", "total_charge": -1, "method": {"search": "A learned potential (OrbMol-v2), with a correction for the solvent that we fitted to DFT, searched at random for the complexes, intermediates and saddles, with protons passing directly or by way of the other molecules. It kept only paths on which the named etchant breaks the named bond, though a water may bind the centre too, and which leave the cluster's other bonds whole. So an attack by another of the molecules, on another bond or on a capping group may be faster. Most of that search ran on a quicker network that we taught to copy the potential, which then refined the lowest. All structures are closed shells, so no path by way of radicals, or of the solid's own electrons and holes, was searched.", "structures_and_vibrations": "B3LYP-D4 in PySCF, in a C-PCM continuum of water with SMD's radii (but at least 2 Å for metals), then converged the lowest candidates, followed each saddle downhill to both its ends by relaxations in short steps, and gave the vibrations, by differences of its forces. Its basis is def2-SVP on H to F, and def2-TZVP on heavier atoms without the main groups' f functions, with diffuse functions on N, chalcogens and halogens. Every structure, vibration and energy here is from DFT or beyond. ", "energies": "Final energies are single points by PySCF, in the def2-TZVPD basis with density fitting, in SMD's continuum of water at 25 °C, with SMD18's radii for Br and I and at least 2 Å for each metal. Elements past Kr have def2's scalar-relativistic core potentials, and there is no other relativity, no spin–orbit coupling and no counterpoise correction. The second continuum is C-PCM, with 1.2 times the van der Waals radii (1.32 Å for H, and at least 2.4 Å for metals) and no surface tensions. The values in a vacuum are on the same structures. There most ions with two or more negative charges don't bind their last electrons, which only the basis holds in. CCSD(T) is a composite estimate of its basis limit in a vacuum, with ωB97M-V's solvation energy added: Hartree–Fock in quadruple zeta, MP2's correlation extrapolated from triple and quadruple zeta (both by PySCF), and Psi4's DLPNO-CCSD(T) less its local MP2 in triple zeta, with its normal cut-offs, but for a tight one on pairs and looser ones on triples. The bases are jun-cc-pV(n+d)Z for H, B to F and Al to Cl, cc-pwCVnZ for the d block, and aug-cc-pwCVnZ less its highest diffuse shell for the heavier p block, with core potentials from Cu on. The d block's outer cores and the heavier p block's d shells are correlated, and other cores are frozen. On 14 small reactions of ours, the local approximation was 0.014 eV (0.6% of their mean size) from canonical CCSD(T) on average, and at most 0.04 eV (3%), and bound every complex a little too weakly.", "charges_and_bond_orders": "Charges, Wiberg's bond orders (both in intrinsic atomic orbitals) and frontier levels are ωB97M-V's in SMD. Atoms are numbered by their lines in that point's own structure, and angles are in degrees.", "free_energies": "A free energy adds to each method's energy the zero-point and thermal terms of a rigid rotor and harmonic oscillator, with Grimme's free-rotor entropy for soft modes, at 1 mol/L. Each state is the lowest arrangement that was found for it, with no symmetry number or entropy of conformers, so values are for one bond. Changes of conformer and of hydrogen bonds, the moves of protons away from an intermediate's centre or within the reactants' and products' complexes, and a metal's uptake of water are all taken to be fast.", "barriers_and_rates": "The barrier is the largest rise in free energy along the path, from the separate reactants, their complex, or any intermediate that is reached before that rise's top. B3LYP-D4, with estimated thermal terms, judges which minima off the path are so reached. But where such a minimum seemed deep enough to raise the barrier, and its way in lay within about 30 kJ/mol of that top, ωB97M-V at 25 °C settles it for all methods. Every method's barrier is along the path that is lowest by ωB97M-V, which needn't be its own lowest. Rates are Eyring's, with no tunnelling or recrossing. The continuum is that of pure water at 25 °C at every temperature, which is a rough stand-in for a hot or concentrated bath, and its own entropy is counted in the energy. Bringing molecules together costs a gas's entropy here, so a barrier from the separate reactants probably grows too fast with temperature, by roughly 15 kJ/mol in 100 K, and these rates give no reliable activation energy."}, "known_errors": "These calculations missed their check against measurements, in every method. On 31 measured rates of molecules in water, ωB97M-V's barriers are 13 kJ/mol (17%) off on average, which is over a hundredfold in rate. It orders 49 of 53 clearly different pairs of molecules' rates rightly, but its differences are about as far off as the measured ones are large. Against 19 etch rates of Si, Ge and their compounds, each taken as one site's barrier, it's 27 kJ/mol (30%) off, and orders only 16 of 21 clear pairs rightly, so it doesn't predict selectivities. Its 22 activation energies are 30 kJ/mol (51%) too low on average. No molecule tested an oxidation, fluoride's attack on Si, or any bond of Si or Ge but Si–O, and nothing tested HfO₂, ZrO₂, a low-k film or any III–V compound but AlN. For bonds of Ge, ωB97M-V rightly makes SiGe slower than Si in TMAH, but with a barrier 40 kJ/mol (46%) too high. That of Ge in H₂O₂ is 57 (83%) too high, which wrongly makes it slower than Si there, though it really etches far faster. The continuum alone hydrates a small ion too weakly, so with few waters the separate reactants lie too high, by tens of kJ/mol where there are none, and the levels above them are too low. The barrier can still be much higher, with so little water to carry a proton or hydrate the group that leaves. In our own tests, three new searches in place of the one, with an earlier and less thorough way of following them up, moved 102 barriers by 4 kJ/mol (6%) on average, 13 of them by over 10, and by at most 26. Converging and vibrating the structures again in a triple-zeta basis on every atom moved 21 smaller cases' barriers by 1.2 kJ/mol (1.4%) on average, and by at most 4. The forces leave out the grid's response. Adding it, on a finer grid, moved 34 structures' free energies by 0.3 kJ/mol on average (0.4% of a typical barrier), and by at most 3.", "separate_reactants": {"about": "The zero of every level is the cluster alone at 1 mol/L, and the etchant together with its waters at 1 mol/L, each in the continuum.", "cluster": {"centre": "Ge2", "centre's_charge": 0.05, "centre's_neighbours": [{"atoms": "Ge2–Si3", "group": "SiH₃, which leaves", "length_ang": 2.391, "bond_order": 1.0, "charge": 0.44}, {"atoms": "Ge2–Si1", "group": "SiH₃", "length_ang": 2.391, "bond_order": 1.0, "charge": 0.44, "angle_from_the_leaving_atom": 111}, {"atoms": "Ge2–H7", "group": "H", "length_ang": 1.545, "bond_order": 0.97, "charge": -0.07, "angle_from_the_leaving_atom": 109}, {"atoms": "Ge2–H8", "group": "H", "length_ang": 1.545, "bond_order": 0.97, "charge": -0.07, "angle_from_the_leaving_atom": 109}], "highest_filled_eV": -9.633, "lowest_empty_eV": 1.108}, "etchant_with_its_waters": {"molecules": "HF₂⁻", "highest_filled_eV": -11.583}}, "mechanism": "direct: no adduct of the new group was found to lie on the path", "lowest_path_found": [{"point": "the reactants' complex", "molecules": "GeSi₂H₈ + HF₂⁻", "free_energy_at_25_C_kJ_per_mol": {"ωB97M-V": 24.2, "PBE0-D3(BJ)": 30.0, "r²SCAN-D4": 23.7, "LC-ωPBE-D3(BJ)": 29.7, "CCSD(T)": 28.2, "ωB97M-V in C-PCM": 25.3}, "energy_without_thermal_terms_by_ωB97M-V_kJ_per_mol": -12.1, "centre": "Ge2", "centre's_charge": 0.05, "centre's_neighbours": [{"atoms": "Ge2–Si3", "group": "SiH₃, which leaves", "length_ang": 2.389, "bond_order": 1.0, "charge": 0.45}, {"atoms": "Ge2–Si1", "group": "SiH₃", "length_ang": 2.389, "bond_order": 1.0, "charge": 0.45, "angle_from_the_leaving_atom": 113}, {"atoms": "Ge2–H9", "group": "H", "length_ang": 1.55, "bond_order": 0.96, "charge": -0.09, "angle_from_the_leaving_atom": 109}, {"atoms": "Ge2–H10", "group": "H", "length_ang": 1.545, "bond_order": 0.97, "charge": -0.07, "angle_from_the_leaving_atom": 110}]}, {"point": "saddle 1", "what": "Between the two ends of its descents, Ge2–F4 forms, Ge2–F5 forms, Ge2–Si3 breaks and H14 moves from F5 to Si3.", "unstable_mode_per_cm": "293i", "that_mode_mostly_changes": ["Si3–H14", "F5–H14"], "free_energy_at_25_C_kJ_per_mol": {"ωB97M-V": 139.0, "PBE0-D3(BJ)": 146.2, "r²SCAN-D4": 137.7, "LC-ωPBE-D3(BJ)": 154.5, "CCSD(T)": 155.7, "ωB97M-V in C-PCM": 142.7}, "energy_without_thermal_terms_by_ωB97M-V_kJ_per_mol": 114.3, "centre": "Ge2", "centre's_charge": 0.69, "centre's_neighbours": [{"atoms": "Ge2–Si3", "group": "SiH₃, which leaves", "length_ang": 3.526, "bond_order": 0.07, "charge": -0.05}, {"atoms": "Ge2–Si1", "group": "SiH₃", "length_ang": 2.394, "bond_order": 0.97, "charge": 0.43, "angle_from_the_leaving_atom": 80}, {"atoms": "Ge2–F4", "group": "F", "length_ang": 1.835, "bond_order": 0.56, "charge": -0.62, "hydrogen_bonds_accepted": 0, "angle_from_the_leaving_atom": 159}, {"atoms": "Ge2–H9", "group": "H", "length_ang": 1.536, "bond_order": 0.93, "charge": -0.09, "angle_from_the_leaving_atom": 60}, {"atoms": "Ge2–H10", "group": "H", "length_ang": 1.535, "bond_order": 0.94, "charge": -0.09, "angle_from_the_leaving_atom": 96}], "other_changing_bonds": [{"atoms": "Si3–H14", "length_ang": 1.886, "bond_order": 0.5}, {"atoms": "F5–H14", "length_ang": 1.124, "bond_order": 0.41}]}, {"point": "the products' complex", "molecules": "GeSiH₅F₂⁻ + SiH₄", "free_energy_at_25_C_kJ_per_mol": {"ωB97M-V": 14.8, "PBE0-D3(BJ)": 41.9, "r²SCAN-D4": 25.0, "LC-ωPBE-D3(BJ)": 32.0, "CCSD(T)": 35.0, "ωB97M-V in C-PCM": 16.9}, "energy_without_thermal_terms_by_ωB97M-V_kJ_per_mol": -20.8, "centre": "Ge2", "centre's_charge": 0.75, "centre's_neighbours": [{"atoms": "Ge2–Si3", "group": "SiH₄, which leaves", "length_ang": 4.071, "bond_order": 0, "charge": 0.57}, {"atoms": "Ge2–Si1", "group": "SiH₃", "length_ang": 2.386, "bond_order": 0.97, "charge": 0.39}, {"atoms": "Ge2–F4", "group": "F", "length_ang": 1.997, "bond_order": 0.36, "charge": -0.73, "hydrogen_bonds_accepted": 0}, {"atoms": "Ge2–F5", "group": "F", "length_ang": 1.974, "bond_order": 0.38, "charge": -0.73, "hydrogen_bonds_accepted": 0}, {"atoms": "Ge2–H9", "group": "H", "length_ang": 1.541, "bond_order": 0.92, "charge": -0.13}, {"atoms": "Ge2–H10", "group": "H", "length_ang": 1.541, "bond_order": 0.93, "charge": -0.12}]}], "barrier": {"at_25_C_kJ_per_mol": {"ωB97M-V": 139.0, "PBE0-D3(BJ)": 146.2, "r²SCAN-D4": 137.7, "LC-ωPBE-D3(BJ)": 154.5, "CCSD(T)": 155.7, "ωB97M-V in C-PCM": 142.7}, "range_over_the_methods_kJ_per_mol": 18.0, "that_range_as_percent_of_ωB97M-V's_barrier": 13, "by_ωB97M-V_it_runs": "from the separate reactants to saddle 1", "its_parts_by_ωB97M-V_kJ_per_mol": {"energy_in_a_vacuum": 28.2, "the_continuum": 86.2, "zero_point_energy": -8.3, "thermal_enthalpy": 4.0, "minus_T_times_entropy": 29.0}, "the_same_rise_by_the_structures'_B3LYP-D4_kJ_per_mol": 151.9}, "rates": [{"celsius": 25, "barrier_by_ωB97M-V_kJ_per_mol": 139.0, "log10_of_the_rate_per_second_with_1_mol_per_L_of_etchant": {"ωB97M-V": -11.6, "PBE0-D3(BJ)": -12.8, "r²SCAN-D4": -11.3, "LC-ωPBE-D3(BJ)": -14.3, "CCSD(T)": -14.5, "ωB97M-V in C-PCM": -12.2}, "log10_of_the_dilute_rate_constant_from_the_separate_reactants_by_ωB97M-V_L_per_mol_s": -11.6}, {"celsius": 80, "barrier_by_ωB97M-V_kJ_per_mol": 144.9, "log10_of_the_rate_per_second_with_1_mol_per_L_of_etchant": {"ωB97M-V": -8.6, "PBE0-D3(BJ)": -9.6, "r²SCAN-D4": -8.4, "LC-ωPBE-D3(BJ)": -10.9, "CCSD(T)": -11.0, "ωB97M-V in C-PCM": -9.1}}], "another_path": {"mechanism": "associative: the centre takes a new group, and the bond breaks afterwards", "points": ["the reactants' complex", {"point": "saddle 2", "what": "Between the two ends of its descents, Ge2–F4 forms.", "unstable_mode_per_cm": "77i", "that_mode_mostly_changes": ["Ge2–Si3"], "free_energy_at_25_C_kJ_per_mol": {"ωB97M-V": 145.0, "PBE0-D3(BJ)": 145.7, "r²SCAN-D4": 141.4, "LC-ωPBE-D3(BJ)": 161.7, "CCSD(T)": 157.9, "ωB97M-V in C-PCM": 145.9}, "energy_without_thermal_terms_by_ωB97M-V_kJ_per_mol": 108.7, "centre": "Ge2", "centre's_charge": 0.46, "centre's_neighbours": [{"atoms": "Ge2–Si3", "group": "SiH₃, which leaves", "length_ang": 2.814, "bond_order": 0.57, "charge": 0.0}, {"atoms": "Ge2–Si1", "group": "SiH₃", "length_ang": 2.379, "bond_order": 0.98, "charge": 0.42, "angle_from_the_leaving_atom": 90}, {"atoms": "Ge2–F4", "group": "F", "length_ang": 1.978, "bond_order": 0.34, "charge": -0.73, "hydrogen_bonds_accepted": 0, "angle_from_the_leaving_atom": 168}, {"atoms": "Ge2–H9", "group": "H", "length_ang": 1.542, "bond_order": 0.92, "charge": -0.1, "angle_from_the_leaving_atom": 77}, {"atoms": "Ge2–H10", "group": "H", "length_ang": 1.537, "bond_order": 0.93, "charge": -0.1, "angle_from_the_leaving_atom": 96}]}, {"point": "intermediate 1", "what": "an adduct", "molecules": "GeSi₂H₈F⁻ + HF", "free_energy_at_25_C_kJ_per_mol": {"ωB97M-V": 108.9, "PBE0-D3(BJ)": 110.5, "r²SCAN-D4": 103.8, "LC-ωPBE-D3(BJ)": 120.8, "CCSD(T)": 122.1, "ωB97M-V in C-PCM": 110.1}, "energy_without_thermal_terms_by_ωB97M-V_kJ_per_mol": 76.6, "centre": "Ge2", "centre's_charge": 0.28, "centre's_neighbours": [{"atoms": "Ge2–Si3", "group": "SiH₃, which leaves", "length_ang": 2.384, "bond_order": 0.98, "charge": 0.43}, {"atoms": "Ge2–Si1", "group": "SiH₃", "length_ang": 2.384, "bond_order": 0.98, "charge": 0.43, "angle_from_the_leaving_atom": 121}, {"atoms": "Ge2–F5", "group": "F", "length_ang": 2.112, "bond_order": 0.24, "charge": -0.79, "hydrogen_bonds_accepted": 0, "angle_from_the_leaving_atom": 90}, {"atoms": "Ge2–H9", "group": "H", "length_ang": 1.543, "bond_order": 0.94, "charge": -0.09, "angle_from_the_leaving_atom": 119}, {"atoms": "Ge2–H10", "group": "H", "length_ang": 1.705, "bond_order": 0.63, "charge": -0.27, "angle_from_the_leaving_atom": 90}]}, {"point": "saddle 3", "what": "Between the two ends of its descents, Ge2–F5 forms, Ge2–Si3 breaks and H14 moves from F5 to Si3.", "unstable_mode_per_cm": "360i", "that_mode_mostly_changes": ["Si3–H14", "F5–H14"], "free_energy_at_25_C_kJ_per_mol": {"ωB97M-V": 138.7, "PBE0-D3(BJ)": 146.0, "r²SCAN-D4": 137.4, "LC-ωPBE-D3(BJ)": 154.1, "CCSD(T)": 155.4, "ωB97M-V in C-PCM": 142.5}, "energy_without_thermal_terms_by_ωB97M-V_kJ_per_mol": 114.5, "centre": "Ge2", "centre's_charge": 0.69, "centre's_neighbours": [{"atoms": "Ge2–Si3", "group": "SiH₃, which leaves", "length_ang": 3.543, "bond_order": 0.06, "charge": -0.04}, {"atoms": "Ge2–Si1", "group": "SiH₃", "length_ang": 2.394, "bond_order": 0.97, "charge": 0.43, "angle_from_the_leaving_atom": 80}, {"atoms": "Ge2–F4", "group": "F", "length_ang": 1.834, "bond_order": 0.56, "charge": -0.62, "hydrogen_bonds_accepted": 0, "angle_from_the_leaving_atom": 158}, {"atoms": "Ge2–H9", "group": "H", "length_ang": 1.537, "bond_order": 0.93, "charge": -0.09, "angle_from_the_leaving_atom": 60}, {"atoms": "Ge2–H10", "group": "H", "length_ang": 1.535, "bond_order": 0.94, "charge": -0.09, "angle_from_the_leaving_atom": 96}], "other_changing_bonds": [{"atoms": "Si3–H14", "length_ang": 1.879, "bond_order": 0.51}, {"atoms": "F5–H14", "length_ang": 1.13, "bond_order": 0.4}]}, "the products' complex"], "barrier_at_25_C_kJ_per_mol": {"ωB97M-V": 145.0, "PBE0-D3(BJ)": 146.0, "r²SCAN-D4": 141.4, "LC-ωPBE-D3(BJ)": 161.7, "CCSD(T)": 157.9, "ωB97M-V in C-PCM": 145.9}}, "net_reaction": {"about": "That bond's reaction with the neutral reagent, between separate molecules in the continuum with no explicit water, each at 1 mol/L but for water, which is pure. Against eight measured equilibria, ωB97M-V's net reactions are 28 kJ/mol (109%) too favourable for the four in which HF replaces a borate's OH, and 6 (47%) off on average for the rest. Against the NBS tables (Wagman et al., J. Phys. Chem. Ref. Data 11, Suppl. 2, 1982), ωB97M-V in SMD hydrates a lone HF 14 kJ/mol (43%) too weakly, and a water 4 kJ/mol (16%) too strongly, which by itself makes the side with HF too high.", "smiles": "F + [SiH3][GeH2][SiH3] >> [F][GeH2][SiH3] + [SiH4]", "free_energy_at_25_C_kJ_per_mol": {"ωB97M-V": -35.2, "PBE0-D3(BJ)": -17.0, "r²SCAN-D4": -30.0, "LC-ωPBE-D3(BJ)": -25.3, "CCSD(T)": -23.0, "ωB97M-V in C-PCM": -32.1}, "energy_without_thermal_terms_by_ωB97M-V_kJ_per_mol": -26.7}, "starts_in_the_search": 13836, "series": ["Ge–SiH₃, with H or SiH₃ on the centre, in which what changes is the number of SiH₃ groups on the centre", "Ge(SiH₃)–SiH₃, with H or OH on the centre, in which what changes is the number of OH groups on the centre", "Ge(SiH₃)–SiH₃, with H or F on the centre, in which what changes is the number of F groups on the centre", "MH₂ with two M′H₃ groups, one of which leaves, in which what changes is the elements M and M′", "GeH₂(SiH₃)–SiH₃ with each etchant"], "structures_ang": {"the separate cluster": ["Si -1.481 -1.152 -0.720", "Ge -0.502 0.791 0.270", "Si 1.864 0.550 0.514", "H -1.223 -2.344 0.131", "H -2.951 -0.991 -0.875", "H -0.888 -1.396 -2.061", "H -0.806 2.025 -0.609", "H -1.141 1.042 1.655", "H 2.465 1.764 1.126", "H 2.170 -0.618 1.382", "H 2.494 0.328 -0.813"], "the reactants' complex": ["Si -1.343 -0.715 -1.459", "Ge 0.927 -0.345 -0.810", "Si 1.269 -0.607 1.540", "F -0.477 3.177 0.491", "F -1.287 1.105 1.007", "H -2.041 0.551 -1.792", "H -2.095 -1.435 -0.400", "H -1.382 -1.571 -2.680", "H 1.849 -1.329 -1.576", "H 1.365 1.073 -1.242", "H 0.157 -1.371 2.159", "H 1.410 0.700 2.228", "H 2.523 -1.375 1.788", "H -0.875 2.143 0.744"], "saddle 1": ["Si -1.130 1.622 0.397", "Ge 0.921 0.679 1.193", "Si -0.157 -1.916 -0.937", "F 1.196 1.607 2.752", "F 1.480 0.173 -2.340", "H -2.274 0.910 1.017", "H -1.223 1.547 -1.078", "H -1.159 3.046 0.822", "H 0.896 -0.767 1.712", "H 2.204 0.999 0.413", "H -1.335 -1.620 -0.038", "H 0.533 -3.011 -0.159", "H -0.835 -2.715 -2.029", "H 0.883 -0.554 -1.724"], "the products' complex": ["Si 1.092 -1.347 0.931", "Ge 1.452 0.073 -0.953", "Si -2.348 0.979 0.190", "F 2.326 1.355 0.304", "F 0.599 -1.180 -2.218", "H 0.415 -0.597 2.021", "H 2.404 -1.818 1.456", "H 0.271 -2.546 0.615", "H 0.437 1.164 -1.345", "H 2.758 0.005 -1.768", "H -1.895 -0.420 0.004", "H -2.506 1.630 -1.133", "H -1.352 1.722 0.998", "H -3.654 0.980 0.896"], "saddle 2": ["Si -1.110 1.622 0.314", "Ge 0.792 0.365 0.996", "Si -0.153 -1.832 -0.488", "F 1.374 1.670 2.363", "F 1.268 0.258 -2.488", "H -2.337 0.820 0.560", "H -1.019 1.902 -1.143", "H -1.247 2.918 1.032", "H 0.670 -0.741 2.064", "H 2.139 0.470 0.264", "H -1.416 -2.105 0.283", "H 0.717 -3.011 -0.137", "H -0.575 -2.153 -1.904", "H 0.896 -0.182 -1.716"], "intermediate 1": ["Si 1.209 -1.579 -0.971", "Ge -0.536 -0.312 0.047", "Si -0.889 1.973 -0.535", "F 0.532 -0.201 3.527", "F -1.873 -0.916 -1.473", "H 2.411 -0.714 -1.130", "H 1.597 -2.717 -0.090", "H 0.861 -2.133 -2.306", "H -1.509 -1.007 1.022", "H 0.534 0.171 1.283", "H -1.688 2.172 -1.773", "H -1.583 2.683 0.577", "H 0.430 2.637 -0.727", "H 0.504 -0.057 2.549"], "saddle 3": ["Si -1.129 1.626 0.398", "Ge 0.922 0.685 1.197", "Si -0.158 -1.923 -0.944", "F 1.194 1.606 2.759", "F 1.478 0.173 -2.336", "H -2.273 0.914 1.017", "H -1.220 1.548 -1.078", "H -1.159 3.051 0.820", "H 0.896 -0.764 1.707", "H 2.206 1.009 0.419", "H -1.331 -1.619 -0.042", "H 0.535 -3.015 -0.162", "H -0.840 -2.728 -2.029", "H 0.878 -0.564 -1.725"]}, "run_times": ["search by a learned potential (OrbMol-v2) plus a model of solvation, 2 runs (11 to 14 atoms): 19 to 1,008 s each on 16 vCPUs (AMD EPYC).", "convergence of saddles, with the descents to their ends, by B3LYP-D4 in C-PCM water, in PySCF, 6 runs (14 atoms): 156 to 2,423 s each on 4 vCPUs (AMD EPYC).", "relaxation of the lowest candidates by B3LYP-D4 in C-PCM water, in PySCF, 9 runs (2 to 14 atoms): 12 to 261 s each on 4 vCPUs (AMD EPYC).", "vibrations by B3LYP-D4 in C-PCM water, in PySCF, 6 runs (14 atoms): 113 to 168 s each on 16 vCPUs (AMD EPYC, Intel Xeon).", "vibrations by B3LYP-D4 in C-PCM water, in PySCF, 5 runs (2 to 11 atoms): 6 to 152 s each on 4 vCPUs (AMD EPYC, Intel Xeon).", "search by a learned potential (OrbMol-v2) plus a model of solvation, 4 runs (2 to 8 atoms): 11 to 25 s each on 4 vCPUs (AMD EPYC).", "def2-TZVPD single points in PySCF, in four functionals in SMD water, and in ωB97M-V also in C-PCM and a vacuum, 11 runs (2 to 14 atoms): 11 to 188 s each on 4 vCPUs (AMD EPYC, Intel Xeon)."]}